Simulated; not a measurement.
{"formula": "Y2RhAs", "space_group": "Amm2", "property": "optical response and colour of a metal", "method": {"name": "r²SCAN", "program": "dft", "known_error": "In our tests on 21 metals, its reflectance near 633 nm missed the measured one by 4 percentage points in the median, but by 19 to 28 in copper, TiN and AuAl₂, and in an earlier test by 38 in VN."}, "notes": ["The spectrum is that of independent particles, without local fields or spin–orbit coupling. The free electrons' damping isn't calculated, but taken as 0.1 eV. The transitions between bands are smeared by 0.1 eV, and their lifetimes, which would smooth peaks and dips, are left out.", "A reflectance is a flat surface's at normal incidence, and the colour is that of its mirror reflection in daylight. They and ε are means over polarisations. The film is free-standing and has that mean ε, and the sunlight is AM1.5G. The sphere is far smaller than the wavelength, and a value for a range is a mean over photon energy."], "caution": "Some of these results are doubtful; see the notes after them.", "structure": {"cell": {"a": 4.257, "b": 3.847, "c": 10.702}, "sites": [["Y", "2a", 0, 0, 0], ["Y", "2b", 0.5, 0, 0.278], ["Rh", "2a", 0, 0, 0.729], ["As", "2b", 0.5, 0, 0.559]], "relaxed_in": "r²SCAN", "starting_structure": "a calculated one from the Alexandria database"}, "values": {"unscreened_plasma_energy_of_free_electrons_eV": null, "polarisation_of_plasmon_and_onset": "none, as they are those of the mean ε", "lowest_plasmon_eV": null, "interband_onset_eV": null, "reflectance_percent": {"450 nm": 47, "550 nm": 46, "633 nm": 46, "650 nm": 46}, "permittivity_at_633_nm": {"ε1": 6.7, "ε2": 16}, "interband_ε2": {"0.5 eV": 31, "0.75 eV": 37, "1 eV": 30, "1.25 eV": 26, "1.5 eV": 17, "2 eV": 16, "3 eV": 14, "5 eV": 9.8}, "colour_CIELAB": {"L*": 74, "a*": -1, "b*": -1, "C*": 1}, "sunlight_absorbed_by_an_opaque_piece_percent": 50, "daylight_through_a_10_nm_film_percent": 26, "width_of_hyperbolic_range_eV": 0.0, "absorption_of_a_small_sphere_in_water_um2_per_um3": {"400 to 700 nm": 14, "700 to 1350 nm": 5.5}, "mean_interband_ε2_from_800_to_2500_nm": 29}, "ground_state": {"method": "r²SCAN", "program": "dft", "energy_above_hull_meV_per_atom": 105, "magnetic_order": "none"}, "notes_on_the_results": {"notes": ["In this method it is a semimetal, whose few free carriers depend on how the Fermi level is smeared. Their plasma energy comes out about 1.1 eV (1.3 along a, 1.3 along b and 0.7 along c), which is too rough to count as a value, and the plasmon gets none either.", "Up to 8 eV, the mean ε₂ of the transitions between bands has local peaks of 39 at 0.7 eV and 11 at 5.1 eV. It is already over 1 at 0.3 eV, the lowest energy that is looked at, so no onset is given.", "At 633 nm, by axis, ε is 1.9 + 19i along a, 5.8 + 12i along b and 12 + 17i along c. Depending on the polarisation, it reflects 52% along a, 40% along b and 46% along c, a contrast of 12 points.", "The absorption of a small sphere of it in water has no strong, clear peak between 0.5 and 5 eV, but rises to 42 μm² per μm³ by 5 eV. The sphere's plasmon needs ε₁ near −3.5 and a small ε₂.", "From 3.25 eV to 4.27 eV, ε₁ is negative for one polarisation and positive for another, and that is the widest of several such stretches. But to count as hyperbolic it has to be larger in size than ε₂ in both, and no such range is 0.05 eV wide. Within that stretch it comes nearest at 3.53 eV, where ε is −1.1 + 12i along a, 1.5 + 8.0i along b and −1.9 + 10i along c.", "The remaining notes are on the crystal's structure and ground state.", "The ground state's bands, in r²SCAN, touch or overlap only slightly, and that functional can close a real gap."]}, "run_times": {"this_property": ["r²SCAN single point with independent-particle optics (4 atoms, 672 k-points, 336-point k-mesh for the optics, 69 bands, k·p interpolation between the k-points): 77 s on 4 vCPUs (Intel Xeon)."]}}